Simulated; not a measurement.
{"property": "core-level binding energies and their shifts (XPS)", "surface": "Ru(0001), with a quarter layer of O in hcp hollows (2×2)", "species": "PhSH (benzenethiol), after a reaction on the surface. It is split into C6H5S (bonded to the surface's O and Ru) and H (bonded to the surface's Ru). Within the adsorbate 1 S–H bond opened. Within the slab 2 Ru–O bonds opened.", "structure_from": "r²SCAN+rVV10 in our DFT code relaxed it, after a search with a learned potential. That search was for the whole adsorbate and met this product on the way, so other products may lie lower, and the barrier to it wasn't calculated. In that functional it lies at -2.68 eV from the clean slab and the free adsorbate.", "series": ["Core levels of the products of the adsorption of H2S and the thiols, RSH, on Ru(0001), with a quarter layer of O in hcp hollows (2×2), changing the group R", "Core levels of the products of the adsorption of substituted benzenes on Ru(0001), with a quarter layer of O in hcp hollows (2×2), changing the substituent", "Core levels of the products of the adsorption of PhSH on metals with adsorbed O, changing the metal, with its usual cover of O", "Core levels of the products of the adsorption of PhSH on the metals, nitrides and oxides that meet in selective deposition, changing the surface", "Core levels of the products of the adsorption of PhSH on Ru(0001), changing how the surface is ended"], "slab": "The slab was cut from the bulk crystal, with 4 atomic layers. The lowest 2 are held at the bulk's places. Here its cell has 64 Ru, 4 O, S, 6 C and 6 H in all, on 1.01 nm², which makes 0.99 of the added species per nm².", "definition": "A binding energy is the energy that takes one electron out of that atom's core shell, with the other electrons relaxed and the nuclei held, as in the main line of an X-ray photoelectron spectrum (XPS). It counts from the Fermi level. For a shift from a gas, the clean face's work function is added. A shift is this line less the other, so that a positive one is a higher binding energy. Its initial-state part is the change in the depth of the shell's Kohn–Sham level without a hole, and its final-state part is the rest, which is negative where the hole is better screened. Satellites, multiplets and vibrations are left out.", "method": "Plane-wave PAW DFT in VASP 6.6.1, in r²SCAN, RPBE and PBEsol, all on that one structure, with a cutoff of 450 eV, real-space projectors, Gaussian smearing of 0.15 eV, a shifted 3×3 mesh, and the Coulomb kernel cut off across the vacuum. The PAW files are Ru, O, S_GW, C and H. Each energy is the difference of two self-consistent total energies, with and without the hole (ΔSCF). The hole is spherical and has no spin, and the rest of the core is frozen. The runs have no spin. The electron goes to the Fermi level. Our own classical correction, for a charge and its mirror image with the calculated dipole, takes out the repulsion of the hole's periodic images. Charges are Bader's, from critic2, and count the hole's own. They're only a rough guide to a shift, since a hole makes its atom's basin swell, and the border between two atoms of one element moves easily. So a species' gain of Bader electrons overstates what the hole draws from the slab, most of all where its atom is bonded to the surface. A bond here is a distance within about 0.4 Å of the sum of two covalent radii.", "scale": "The calculation gives only differences, so each functional is made to match one measured line of each element, which no shift depends on: S 2p3/2 at 170.2 eV in H2S gas (as given by Jolly, 1980); C 1s at 290.84 eV in CH4 gas (as given by Wang and Chong, 2025); Ru 3d5/2 at 280 eV from the Fermi level in ruthenium (as given by the X-Ray Data Booklet); O 1s at 539.9 eV in H2O gas (as given by Ozaki et al., 2016).", "known_errors": "Our lab check was on faces of metals, clean and with atoms or small molecules. r²SCAN missed 19 measured shifts of the substrate's own top atoms by 0.07 eV on average, or 20% of their mean size (RPBE by 0.06 eV and PBEsol by 0.06 eV), and by 0.1 at most, and had the right sign in 15 of the 15 of 0.2 eV or more. It missed 34 binding energies by 0.20 eV on average, or 0.05% (RPBE by 0.26 eV and PBEsol by 0.27 eV), and by 0.7 at most. In a change of those from one species or surface to another it missed by 0.29 eV, or 23% of the changes' mean size. That met our own marks. It had no case like this one, with such a species on this sort of substrate, so these values' errors may be larger. On the molecules by which we chose the PAW files, r²SCAN's shifts differed on average from those of all-electron PySCF, whose whole core relaxes, by 0.29 eV for S (6%; 6 molecules; 0.05 eV in the final-state part alone), 0.05 eV for C (1%; 10 molecules; 0.03 eV in the final-state part alone), 0.34 eV for Ru (5%; 3 molecules; 0.07 eV in the final-state part alone) and 0.03 eV for O (2%; 8 molecules; 0.05 eV in the final-state part alone). In tests on Al, Cu or Ru, a line moved by 0.02 eV on average and 0.07 at most with the holes twice as far apart, at the same coverage (6 holes, in PBEsol); by 0.01 eV on average and 0.02 at most with a finer k-mesh (6 holes, in PBEsol); by 0.04 eV on average and 0.14 at most with a cutoff of 600 eV and exact projectors (6 holes, in r²SCAN). At the top of a tall species the holes' distance moved one by 0.11 eV. No thicker slab of a metal was tested. No shift of a surface species from a free molecule was checked against measurements, and such a one also has the error of the face's vacuum level. The lines are for this coverage, and include the field of the species in the other cells. In three PBEsol tests outside metals, a quarter of the coverage moved a line by 0.14 to 0.37 eV, or 14 to 27% of the species' change to the vacuum level. A line also depends on its structure: bonds 0.02 Å shorter moved one molecule's Hf 4f by 0.22 eV.", "not_calculated": "The lines of 3 further sorts of atom in or beside the species.", "substrate": {"about": "Its own lines are of a hole in a supercell of 96 atoms of the bulk crystal, at the slab's calculated lattice. The scales' crystals have lattices of their own, so even a pure metal's line can differ a little from the one that sets its scale.", "binding_energy_eV": {"Ru 3d5/2": {"r²SCAN": 279.99, "RPBE": 280.0, "PBEsol": 279.99}}, "clean_face's_work_function_eV": {"r²SCAN": 5.21, "RPBE": 5.02, "PBEsol": 5.3}, "work_function_with_the_species_in_r²SCAN_eV": 4.54}, "lines": [{"line": "S 2p3/2", "atom": "S1", "which_is": "S in C6H5S, bonded to C, and to 2 Ru of the surface", "atoms_like_it_with_itself": 1, "bond_lengths_ang": {"C": [1.79], "surface Ru": [2.36, 2.42]}, "height_over_the_clean_face's_outermost_heavy_atom_ang": 0.8, "binding_energy_eV": {"r²SCAN": 162.15, "RPBE": 162.23, "PBEsol": 162.31}, "shifts": [{"from": "free PhSH's S bonded to H and C", "eV": {"r²SCAN": -2.05, "RPBE": -2.1, "PBEsol": -1.82}, "initial-state_part_in_r²SCAN_eV": 1.31, "final-state_part_in_r²SCAN_eV": -3.36}], "in_r²SCAN": {"bader_charge_without_and_with_the_hole_e": [-0.16, -0.23], "species'_gain_of_bader_electrons_with_the_hole": 0.88, "correction_for_the_hole's_images_already_included_eV": 0.0}}, {"line": "C 1s", "atom": "C2", "which_is": "C in C6H5S, bonded to 2 C and S, and to Ru of the surface", "atoms_like_it_with_itself": 1, "bond_lengths_ang": {"C": [1.41, 1.54], "S": [1.79], "surface Ru": [2.15]}, "height_over_the_clean_face's_outermost_heavy_atom_ang": 0.9, "binding_energy_eV": {"r²SCAN": 284.2, "RPBE": 284.24, "PBEsol": 284.39}, "shifts": [{"from": "free PhSH's C bonded to 2 C and S", "eV": {"r²SCAN": -1.74, "RPBE": -1.76, "PBEsol": -1.55}, "initial-state_part_in_r²SCAN_eV": 1.17, "final-state_part_in_r²SCAN_eV": -2.91}], "in_r²SCAN": {"bader_charge_without_and_with_the_hole_e": [-0.19, -1.15], "species'_gain_of_bader_electrons_with_the_hole": 0.92, "correction_for_the_hole's_images_already_included_eV": 0.0}}, {"line": "C 1s", "atom": "C3", "which_is": "C in C6H5S, bonded to H and 2 C, and to Ru of the surface", "atoms_like_it_with_itself": 3, "bond_lengths_ang": {"H": [1.08], "C": [1.44, 1.45], "surface Ru": [2.2]}, "height_over_the_clean_face's_outermost_heavy_atom_ang": 1.1, "binding_energy_eV": {"r²SCAN": 283.87, "RPBE": 283.93, "PBEsol": 284.02}, "shifts": [{"from": "free PhSH's C bonded to H and 2 C (the mean of 2 such atoms, at 290.37 eV in r²SCAN)", "eV": {"r²SCAN": -1.28, "RPBE": -1.3, "PBEsol": -1.1}, "initial-state_part_in_r²SCAN_eV": 1.47, "final-state_part_in_r²SCAN_eV": -2.75}], "in_r²SCAN": {"bader_charge_without_and_with_the_hole_e": [-0.07, -1.2], "species'_gain_of_bader_electrons_with_the_hole": 0.86, "range_of_the_like_atoms'_initial-state_shifts_from_this_one_eV": [-0.21, 0.17], "correction_for_the_hole's_images_already_included_eV": -0.01}}, {"line": "C 1s", "atom": "C4", "which_is": "C in C6H5S, bonded to H and 2 C, and to Ru of the surface", "atoms_like_it_with_itself": 1, "bond_lengths_ang": {"H": [1.09], "C": [1.41, 1.44], "surface Ru": [2.36]}, "height_over_the_clean_face's_outermost_heavy_atom_ang": 1.0, "binding_energy_eV": {"r²SCAN": 284.34, "RPBE": 284.34, "PBEsol": 284.45}, "shifts": [{"from": "free PhSH's C bonded to H and 2 C (the mean of 2 such atoms, at 290.26 eV in r²SCAN)", "eV": {"r²SCAN": -0.71, "RPBE": -0.8, "PBEsol": -0.59}, "initial-state_part_in_r²SCAN_eV": 2.01, "final-state_part_in_r²SCAN_eV": -2.72}], "in_r²SCAN": {"bader_charge_without_and_with_the_hole_e": [-0.21, -1.23], "species'_gain_of_bader_electrons_with_the_hole": 0.86, "correction_for_the_hole's_images_already_included_eV": 0.0}}, {"line": "C 1s", "atom": "C5", "which_is": "C in C6H5S, bonded to H and 2 C, and to O of the surface", "atoms_like_it_with_itself": 1, "bond_lengths_ang": {"H": [1.11], "C": [1.52, 1.54], "surface O": [1.39]}, "height_over_the_clean_face's_outermost_heavy_atom_ang": 1.4, "binding_energy_eV": {"r²SCAN": 285.62, "RPBE": 285.61, "PBEsol": 285.68}, "shifts": [{"from": "free PhSH's C bonded to H and 2 C (the mean of 2 such atoms, at 290.26 eV in r²SCAN)", "eV": {"r²SCAN": 0.56, "RPBE": 0.47, "PBEsol": 0.64}, "initial-state_part_in_r²SCAN_eV": 2.5, "final-state_part_in_r²SCAN_eV": -1.94}], "in_r²SCAN": {"bader_charge_without_and_with_the_hole_e": [0.64, -0.48], "species'_gain_of_bader_electrons_with_the_hole": 1.19, "correction_for_the_hole's_images_already_included_eV": -0.02}}, {"line": "Ru 3d5/2", "atom": "Ru6", "which_is": "surface Ru bonded to H and 9 Ru, and to S of the species", "atoms_like_it_with_itself": 1, "bond_lengths_ang": {"H": [1.83], "Ru": "2.57 to 2.78", "species S": [2.36]}, "height_over_the_clean_face's_outermost_heavy_atom_ang": -1.2, "binding_energy_eV": {"r²SCAN": 279.84, "RPBE": 279.86, "PBEsol": 279.84}, "shifts": [{"from": "the substrate's own line", "eV": {"r²SCAN": -0.16, "RPBE": -0.14, "PBEsol": -0.15}, "initial-state_part_in_r²SCAN_eV": -0.16, "final-state_part_in_r²SCAN_eV": 0.0}], "in_r²SCAN": {"bader_charge_without_and_with_the_hole_e": [0.16, -0.16], "correction_for_the_hole's_images_already_included_eV": 0.0}}, {"line": "O 1s", "atom": "O7", "which_is": "surface O bonded to Ru, and to C of the species", "atoms_like_it_with_itself": 1, "bond_lengths_ang": {"Ru": [1.98], "species C": [1.39]}, "height_over_the_clean_face's_outermost_heavy_atom_ang": 0.8, "binding_energy_eV": {"r²SCAN": 529.67, "RPBE": 529.75, "PBEsol": 529.92}, "in_r²SCAN": {"bader_charge_without_and_with_the_hole_e": [-1.04, -0.69], "correction_for_the_hole's_images_already_included_eV": -0.01}}, {"line": "Ru 3d5/2", "atom": "Ru8", "which_is": "surface Ru bonded to H, O and 9 Ru", "atoms_like_it_with_itself": 1, "bond_lengths_ang": {"H": [1.87], "O": [1.94], "Ru": "2.54 to 2.88"}, "height_over_the_clean_face's_outermost_heavy_atom_ang": -1.2, "binding_energy_eV": {"r²SCAN": 280.12, "RPBE": 280.1, "PBEsol": 280.09}, "shifts": [{"from": "the substrate's own line", "eV": {"r²SCAN": 0.12, "RPBE": 0.11, "PBEsol": 0.1}, "initial-state_part_in_r²SCAN_eV": 0.17, "final-state_part_in_r²SCAN_eV": -0.05}], "in_r²SCAN": {"bader_charge_without_and_with_the_hole_e": [0.31, -0.02], "correction_for_the_hole's_images_already_included_eV": 0.0}}, {"line": "Ru 3d5/2", "atom": "Ru9", "which_is": "surface Ru bonded to 9 Ru, and to 2 C of the species", "atoms_like_it_with_itself": 2, "bond_lengths_ang": {"Ru": "2.65 to 2.76", "species C": [2.28, 2.39]}, "height_over_the_clean_face's_outermost_heavy_atom_ang": -1.1, "binding_energy_eV": {"r²SCAN": 279.61, "RPBE": 279.65, "PBEsol": 279.67}, "shifts": [{"from": "the substrate's own line", "eV": {"r²SCAN": -0.39, "RPBE": -0.35, "PBEsol": -0.33}, "initial-state_part_in_r²SCAN_eV": -0.38, "final-state_part_in_r²SCAN_eV": -0.01}], "in_r²SCAN": {"bader_charge_without_and_with_the_hole_e": [0.09, -0.21], "range_of_the_like_atoms'_initial-state_shifts_from_this_one_eV": [0.0, 0.19], "correction_for_the_hole's_images_already_included_eV": 0.0}}], "agreement_of_the_functionals": {"shifts_whose_sign_they_agree_on": 7, "shifts_whose_sign_they_disagree_on": 0, "other_shifts_within_0.1_eV_of_zero_in_one_or_more": 1, "their_mean_span": "0.15 eV, or 17% of the shifts' mean size"}, "clean_face's_top_atoms'_binding_energies_in_r²SCAN_eV": ["O bonded to 3 Ru, 0.0 Å deep: 530.12", "Ru bonded to O and 9 Ru, 1.1 Å deep: 280.10", "Ru bonded to 9 Ru, 1.2 Å deep: 279.49", "Ru bonded to 12 Ru, 3.2 Å deep: 280.20"], "structure": {"about": "In Å, with z along the outward normal. The atoms with lines are numbered, and the rest of the species and the slab's nearest atoms follow.", "cell_ang": [[10.788, 0.0, 0.0], [-5.394, 9.343, 0.0], [0.0, 0.0, 20.0]], "atoms": ["S1 0.00 0.00 0.00", "C2 1.65 0.70 0.07", "C3 3.00 2.79 0.25", "C4 1.74 2.11 0.13", "C5 2.83 -0.17 0.55", "Ru6 0.42 -1.20 -1.99", "O7 2.87 -1.41 -0.07", "Ru8 -0.88 -3.47 -1.97", "Ru9 4.49 1.07 -1.89", "C 4.13 0.57 0.30", "C 4.19 1.96 0.31", "H 2.71 -0.34 1.63", "H 5.01 0.01 0.62", "H 5.13 2.45 0.56", "H 3.01 3.73 0.78", "H 0.83 2.68 0.31", "H 0.55 -2.75 -1.02", "O -0.71 -5.03 -0.83", "Ru 3.20 -1.28 -2.02", "Ru 1.81 1.15 -2.02", "Ru 3.16 3.43 -1.85", "Ru -0.83 1.05 -2.02", "Ru 0.51 3.42 -1.99", "Ru -2.18 -1.29 -1.98", "Ru -2.18 -2.79 -4.07", "Ru -0.86 -0.47 -4.09", "O 4.50 -5.09 -0.81", "Ru 0.48 -2.80 -4.09", "Ru 1.85 -0.46 -4.08", "Ru 3.20 1.90 -4.05", "Ru 4.55 -0.46 -4.06", "Ru -3.54 -3.56 -2.06", "O -3.58 -0.47 -0.82", "Ru 5.89 1.87 -4.03", "Ru -0.86 -5.13 -4.10", "Ru 5.80 -1.30 -1.97", "Ru 7.23 1.18 -1.95", "Ru 1.87 -3.57 -2.04", "Ru 5.99 3.40 -1.97", "Ru 4.54 -3.49 -1.98"]}, "run_times": ["the ground state of a slab in VASP, in PBEsol and then RPBE and then r²SCAN (81 atoms): 1,602 s on 16 vCPUs (AMD EPYC).", "a core hole of a slab in VASP, in PBEsol and then RPBE and then r²SCAN, 9 runs (81 atoms): 1,125 to 2,869 s each on 16 vCPUs (AMD EPYC)."]}